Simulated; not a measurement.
{"formula": "Mn6FeCo5", "space_group": "Immm", "property": "relaxed structure and formation energy", "method": {"name": "r²SCAN", "program": "dft", "known_error": "On magnetic metals in our tests, it missed measured formation enthalpies by 0.08 eV per atom and volumes by 2% on average. Its competing phases and elements may have used one too. Put on one zero, their energies agreed within 0.13 meV per atom in nine of ten, but about one magnetic run in fifty ended in another state."}, "notes": ["A learned potential took the relaxation's first steps, and DFT finished it. No distortion of lower symmetry was looked for, except any that an order of spins or orbitals brings, so the crystal may be unstable against one.", "The hull is built from a list of measured and predicted phases of these elements, in the same method. Most of those were relaxed by a learned potential and then loosely by DFT, which in a few left the potential's cell as it was.", "In our tests the cohesive energies of 22 transition metals missed by 0.4 eV per atom on average, and a compound carries its elements' errors in proportion.", "The states at the Fermi level are averaged over about 0.1 eV.", "A label such as Mn1 counts that element's sites, in the structure's order.", "The formation energy is relative to antiferromagnetic δ-Mn (lower in r²SCAN than its usual form), ferromagnetic bcc Fe and ferromagnetic fcc Co (lower in r²SCAN than its usual form).", "Our list of phases has no other structure of this formula, so none was compared.", "r²SCAN puts the magnetic metals Cr, Fe and Co too low in energy beside many of their compounds, so one that has been made can seem unstable, most of all where that element is among its competing phases. In our tests, the formation energies of CoSb, Co₂P, Zr₂Co, HfCo₂, FeGe, FeSi and Cr₃Si lay about 0.1 to 0.2 eV per atom above measured ones, but those of Pt's alloys with Cr or Fe (CrPt₃, FePt, FePt₃ and Fe₃Pt) lay about as far below.", "r²SCAN can give a metal moments that are too large, or that the real one lacks, and can choose the wrong order.", "r²SCAN's large moments on Mn made several metals' volumes over 5% too large in our tests."], "structure": {"cell": {"a": 4.058, "b": 5.761, "c": 12.16}, "sites": [["Mn", "4g", 0, 0.2597, 0], ["Mn", "8l", 0, 0.2452, 0.33], ["Fe", "2b", 0, 0.5, 0.5], ["Co", "2c", 0.5, 0.5, 0], ["Co", "4i", 0, 0, 0.1642], ["Co", "4j", 0.5, 0, 0.3329]], "relaxed_in": "r²SCAN", "before_relaxation": {"source": "a calculated one from the Alexandria database", "space_group": "Immm", "cell": {"a": 4.027, "b": 5.681, "c": 12.098}, "sites": [["Mn", "4g", 0, 0.2482, 0], ["Mn", "8l", 0, 0.2507, 0.334], ["Fe", "2b", 0, 0.5, 0.5], ["Co", "2c", 0.5, 0.5, 0], ["Co", "4i", 0, 0, 0.1669], ["Co", "4j", 0.5, 0, 0.3333]]}}, "values": {"formation_energy_eV_per_atom": -0.085, "energy_above_hull_meV_per_atom": 132, "cohesive_energy_eV_per_atom": 4.06, "band_gap_eV": 0.0, "states_at_fermi_level_per_eV_per_atom": 0.56, "unenhanced_sommerfeld_coefficient_mJ_per_K2_per_mol_of_atoms": 1.32, "density_g_per_cm3": 7.94, "volume_Å3_per_atom": 11.85, "magnetic_order": "ferrimagnetic", "kind_of_order_is_decided_in_this_method": true, "net_moment_μB_per_formula_unit": 23.07, "dimensions_of_bonding": 3, "is_polar": false, "nearest_neighbours_Å": {"Mn–Co": 2.46, "Mn–Fe": 2.52}, "neighbours": {"Mn1": "6 Co (4 at 2.46 and 2 at 2.50 Å), 2 Fe at 2.52 Å and 6 Mn (1 at 2.77, 4 at 2.90 and 1 at 2.99 Å)", "Mn2": "7 Co at 2.46 to 2.51 Å, 1 Fe at 2.54 Å and 6 Mn at 2.81 to 2.94 Å", "Fe": "8 Mn (4 at 2.52 and 4 at 2.54 Å) and 6 Co (4 at 2.85 and 2 at 2.88 Å)", "Co1": "8 Mn (4 at 2.46 and 4 at 2.50 Å), 4 Co at 2.87 Å and 2 Fe at 2.88 Å", "Co2": "8 Mn (2 at 2.46, 2 at 2.50 and 4 at 2.51 Å), 2 Fe at 2.85 Å and 4 Co (2 at 2.88 and 2 at 2.89 Å)", "Co3": "8 Mn (2 at 2.46 and 6 at 2.47 Å) and 6 Co (2 at 2.87, 2 at 2.88 and 2 at 2.89 Å)"}, "lowest_mixture_of_other_formulas": [{"formula": "Mn2Co", "space_group": "I4/mmm", "share_of_atoms": 0.639, "formation_energy_eV_per_atom": -0.227, "structure_is_from": "our own calculations"}, {"formula": "MnFe3Co4", "space_group": "P4/mmm", "share_of_atoms": 0.222, "formation_energy_eV_per_atom": -0.233, "structure_is_from": "Alexandria"}, {"formula": "MnCo2", "space_group": "Cmmm", "share_of_atoms": 0.139, "formation_energy_eV_per_atom": -0.151, "structure_is_from": "our own calculations"}], "energy_above_that_mixture_meV_per_atom": 132}, "run_times": {"relaxation_and_ground_state": ["The learned potential PET-OMat, first guess at the structure, which DFT may not use (12 atoms): 9 s on 4 vCPUs (AMD EPYC).", "r²SCAN single point (12 atoms, 64 k-points, spin-polarised): 4.1 min on 4 vCPUs (AMD EPYC).", "r²SCAN single point, 45 runs (spin-polarised, light settings): from 38 s (12 atoms, 320 k-points) to 9.5 min (24 atoms, 160 k-points) on 16 vCPUs (AMD EPYC), summing to 2.5 h.", "r²SCAN relaxation, 3 runs (12 atoms, spin-polarised): from 22 s (243 k-points, 6 steps) to 41 s (243 k-points, 10 steps) on 16 vCPUs (AMD EPYC), summing to 85 s.", "r²SCAN single point, 23 runs (spin-polarised): from 12 s to 40 s (both of those: 12 atoms, 320 k-points, light settings) on 16 vCPUs, summing to 7.8 min.", "r²SCAN single point with band energies (12 atoms, 576 k-points, bands at 249 k-points, spin-polarised): 45 s on 16 vCPUs (AMD EPYC).", "Together these used 43 vCPU-hours."]}}